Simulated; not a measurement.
{"step": "Rh(acac)(cod)* → Rh(CH3C(O)CHC(CH2)O)(cod)* + H*", "covered_by": "CO*, 13 in the cell, or 7.3 a nm²", "abbreviations": {"acac": "acetylacetonate, C5H7O2", "cod": "1,5-cyclooctadiene, C8H12"}, "face": "Rh(211)", "about": "Part of a network of reactions for the thermal atomic layer deposition of Rh on itself. The slab was cut from the crystal at rev-vdW-DF2's lattice (a = 3.811 Å), and is 8.4 Å thick, with its lowest 50% of atoms held. It has (111) terraces three atoms wide, between (100) steps. In rev-vdW-DF2's tests of this slab with Cl, CO and an adatom, a finer k-mesh than the energies' moved an energy of adsorption by up to 0.02 eV (1.3%), a wider cell (where the site was the same) by 0.006 eV (0.4%), and more held layers by 0.03 eV (1.7%), where the percentages are of those energies' mean size. The clean slab has no moment in rev-vdW-DF2, but r²SCAN+rVV10 has a magnetic state that is 2 meV an atom lower, which isn't used.", "method": "Plane-wave PAW DFT in our DFT code. rev-vdW-DF2 made the structures and vibrations, from starts that learned potentials proposed, and r²SCAN+rVV10, optB88-vdW and RPBE are single points on those structures. optB88-vdW is close kin to rev-vdW-DF2, so their agreement shows little. RPBE has no dispersion, so it binds large fragments too weakly, to the slab and to each other. A star marks what is adsorbed. Energies are electronic, with no zero-point energy unless they say so. PET-MAD ran with D3 dispersion. The slab is Rh120, with its lowest 60 atoms held, in a cell of 1.78 nm² by 27.5 Å, with a dipole correction. Its k-mesh is 2×2 shifted for structures and 2×2 shifted for energies, which are extrapolated from a Gaussian smearing of 0.2 eV. Each energy had a search for lower electronic states. rev-vdW-DF2's also tested for a magnet, and the other methods have spin only where it found one. In a bond or a structure the slab's atoms are marked (s) and the layer's (l), and z is from the slab's highest atom under the layer alone. Atoms count as bonded within 1.22 times the sum of their covalent radii plus 0.1 Å, and hollows of different stacking aren't told apart. Wavenumbers are with the slab held still, so by the reduced mass the stretch of a bond to one of its atoms is too low, by up to about half where that atom is much the lighter. The layer is held still too, so the stretch of a heavy atom's bond to one of its light atoms can be several times too low. The layer's copies are spectators, and whatever the equation names is added to them. Every structure has that same count, which stay whole on the slab but are arranged anew, and its energy is taken against the layer alone, as its own search arranged it, which needn't be the lowest way. What is added can squeeze the spectators into the rest of a small cell, which can cost more than on a wide face at this coverage. Only a metal atom that is added, bare or in a complex, may bond to spectators, and not if one of its ligands is their like. Any other bond to one counts as another species, and so as another step. Whether such a layer would form, or last at a process's temperature, isn't tested here. Each reactant and product is at its lowest found, in a cell of its own with the whole layer. But Rh(acac)(cod)* was sought by landing the free molecule, so a lower form may lie behind a barrier. A path may pass through such a form, and the values still count from the given one.", "the_layer_alone_in_rev-vdW-DF2": {"copies_by_their_bonds": {"C to 2 Rh": 9, "C to 3 Rh": 4}}, "search": "The learned potential PET-MAD began 18 scans and 40 guesses with the bonds half made, tried tops in 80 further arrangements of the spectators, and refined the lowest. A further search put DFT's top on the clean face among the spectators. DFT tried only the lowest few paths, and a lower one may exist. Moves between sites, of the spectators too, are taken to be faster than the step.", "known_errors": ["Against 15 barriers of small molecules on Ru, Rh, Ir and NiAl, derived from measurements (three are those of functionals that match molecular beams, one of them RPBE), the mean absolute error was 0.41 eV (46% of the mean size) in rev-vdW-DF2, 0.50 (55%) in r²SCAN+rVV10, 0.35 (39%) in optB88-vdW and 0.16 (18%) in RPBE. On average rev-vdW-DF2 put the 7 from the gas 0.56 eV (77%) too low, the 5 splittings on the surface 0.29 eV (31%) too low and the 3 recombinations 0.28 eV (22%) too high. In rev-vdW-DF2, 29 differences between them of over 0.2 eV (0.87 on average) were 58% off, and 86% had the right sign. So rev-vdW-DF2 missed our pass mark (0.2 eV and 25%, with differences under 50% off and 85% right in sign). RPBE met it. Trends between faces are barely tested. No measured case had a halogen, a precursor or a large ligand, or was on Mo or a silicide.", "In all 26 whole reactions that were checked against tabulated enthalpies (of metal halides, carbonyls and RuO₄), all four methods put the way from the gaseous precursor to the film too far uphill, by a mean 1.6 to 1.9 eV a molecule (47% to 57% of the mean size). Their spread doesn't show this error, and how it's shared among the steps is unknown.", "That check is of clean faces. Among spectators only two values were checked, water's binding among O on Ru and CO's barrier to burning among O on Rh (with 0.44 of a layer, against the measured 0.5), and the mean absolute error was 0.18 eV (20% of the mean size) in rev-vdW-DF2, 0.33 (37%) in r²SCAN+rVV10, 0.18 (21%) in optB88-vdW and 0.27 (30%) in RPBE. These are too few for a pass.", "A lower arrangement may exist. A fragment that is no step's reactant has seldom had such a start.", "Of 161 random states and tops on covered faces, a search twice as long from another seed found one lower by over 0.1 eV for 29 (18%), by 1.12 eV at most, and only a higher one for 25. It found one for 1 of the 2 that had none.", "In 14 random cases with no spin in the narrower cells, VASP's r²SCAN+rVV10 gave the saddles' heights over their two ends within 0.008 eV of this program's on average (1.0% of their mean size), and 0.04 eV at worst."], "outcome": "The top is a saddle that was converged on DFT's forces, with a negative curvature along its mode. DFT relaxations from its two sides gave the structures before and after it. Those could stop at 0.05 eV/Å, so either may be a shelf and no true minimum.", "top_above_the_reactants_eV": {"covered": {"rev-vdW-DF2": 0.75, "r²SCAN+rVV10": 0.59, "optB88-vdW": 0.94, "RPBE": 1.43, "range": "0.84 eV, 91% of their mean size (0.35 eV without RPBE)"}, "clean": {"rev-vdW-DF2": 0.39, "r²SCAN+rVV10": 0.38, "optB88-vdW": 0.5, "RPBE": 0.58}}, "top_above_the_free_molecule_eV": {"covered": {"rev-vdW-DF2": -1.28, "r²SCAN+rVV10": -2.08, "optB88-vdW": -1.28, "RPBE": 3.52, "range": "5.60 eV, 275% of their mean size (0.80 eV without RPBE)", "signs": "differ, but only by RPBE's"}, "clean": {"rev-vdW-DF2": -3.12, "r²SCAN+rVV10": -3.87, "optB88-vdW": -2.96, "RPBE": 0.42}}, "rise_of_the_top_from_the_clean_face_eV": {"rev-vdW-DF2": 1.83, "r²SCAN+rVV10": 1.8, "optB88-vdW": 1.68, "RPBE": 3.1, "range": "1.42 eV, 68% of their mean size (0.15 eV without RPBE)", "signs": "agree"}, "entrance": "PET-MAD pressed the molecule through the layer onto the slab and lifted it off in several ways, and DFT relaxed only the highest point of the lowest one or two, with the height of its centre held and springs that keep its bonds from stretching far, which can raise it. A point whose layer then moved by over 0.8 Å is passed over, so the easiest way in may be lower. It lay 5.0 Å from the slab, and at -0.68 eV against the free molecule in rev-vdW-DF2. So no clear barrier over the gas was seen, but the potential may hide one further in. The layer moved by up to 0.4 Å in that relaxation, so a point further in may lie higher.", "rates": {"about": "By transition-state theory, at kT/h over the highest in free energy of the top and the two sides, with no tunnelling, diffusion or count of equivalent paths. Where two fragments meet, a constant is per site, and is to be multiplied by both coverages. The adsorbate's atoms vibrate harmonically on a rigid slab, with imaginary modes and those under 50 cm⁻¹ raised to that, which understates the entropy of what is loosely bound. They leave out the layer's own vibrations and the entropy of its arrangements. The products apart have no energy here, so no rise to them is counted.", "°C": [200, 300, 400], "forward": {"rev-vdW-DF2_zero_point_change_to_the_top_eV": -0.14, "rev-vdW-DF2_prefactor_over_the_top_at_300_°C_per_s": "8.2e+11", "log10_rate_constant_per_s": {"rev-vdW-DF2": [5.4, 6.5, 7.4], "r²SCAN+rVV10": [7.1, 8.0, 8.6], "optB88-vdW": [3.4, 4.9, 6.0], "RPBE": [-1.8, 0.6, 2.3], "range": [8.9, 7.4, 6.3], "range_without_RPBE": [3.7, 3.1, 2.6]}}, "from_the_gas": {"about": "Of an ideal gas that is trapped at every collision, and then either leaves or takes this step, on 15 sites a nm². It assumes a free way to where the path begins, which may be a ready hole in the layer, so the real chance may be orders of magnitude lower.", "collisions_per_site_and_s_at_10_Pa": [4600.0, 4200.0, 3800.0], "log10_chance_per_collision_if_the_way_in_is_free": {"rev-vdW-DF2": [0.0, 0.0, 0.0], "r²SCAN+rVV10": [0.0, 0.0, 0.0], "optB88-vdW": [0.0, 0.0, 0.0], "RPBE": [-44.4, -38.0, -33.4], "range": [44.4, 38.0, 33.4], "range_without_RPBE": [0.0, 0.0, 0.0]}}}, "in_rev-vdW-DF2": {"apart": {"Rh(acac)(cod)*": "Rh to 3 Rh; O to 1 Rh (×2); C to 1 Rh (×2)"}, "along_the_path": {"before": {"eV_against_the_top_on_the_structures_mesh": -0.36, "parting_C2–H5_Å": 1.1, "bonded": "Rh to 2 Rh; O to 1 Rh (×2); C to 1 Rh (×2)"}, "top": {"eV_against_the_top_on_the_structures_mesh": 0.0, "parting_C2–H5_Å": 1.47, "bonded": "Rh to 2 Rh; C to 1 Rh (×4); H to 1 Rh; O to 1 Rh (×2)"}, "after": {"eV_against_the_top_on_the_structures_mesh": -0.49, "parting_C2–H5_Å": 2.36, "bonded": "Rh to 3 Rh; C to 1 Rh (×2); H to 3 Rh; O to 1 Rh (×2)"}}, "at_the_top": {"bonds_to_the_slab_Å": {"Rh1–Rh(s)": [2.79, 2.86], "C2–Rh(s)": [2.27], "H5–Rh(s)": [1.66], "C6–Rh(s)": [2.54], "O7–Rh(s)": [2.1], "C8–Rh(s)": [2.17], "C10–Rh(s)": [2.51], "O15–Rh(s)": [2.08]}, "own_bonds_Å": {"C2–C6": 1.47, "C6–O7": 1.31, "C6–C8": 1.46, "C8–C10": 1.43, "C10–C11": 1.5, "Rh1–O15": 2.13, "C10–O15": 1.33, "Rh1–C16": 2.14, "Rh1–C18": 2.15, "C16–C18": 1.42, "C18–C20": 1.52, "C20–C23": 1.54, "Rh1–C26": 2.18, "C23–C26": 1.51, "Rh1–C28": 2.15, "C26–C28": 1.4, "C28–C30": 1.52, "C16–C33": 1.51, "C30–C33": 1.53}, "bader_charge_e": 0.25, "bader_charges_e": {"Rh1": 0.53, "C2": -0.11, "C6": 0.67, "O7": -1.05, "C8": -0.1, "C10": 0.6, "C11": 0.03, "O15": -1.04, "C16": -0.07, "C18": -0.06, "C20": 0.05, "C23": 0.06, "C26": -0.08, "C28": -0.08, "C30": 0.05, "C33": 0.06}, "work_function_eV": {"the_layer_alone": 6.81, "with_it": 5.43}, "wavenumbers_cm-1": "844i 54 69 81 87 89 110 123 144 186 190 197 221 232 240 252 268 279 296 312 317 345 360 370 378 393 413 429 468 500 507 523 560 610 655 667 684 773 783 808 817 824 859 866 878 882 888 895 941 958 975 982 987 998 1008 1054 1066 1081 1091 1137 1143 1158 1167 1198 1205 1220 1225 1278 1284 1289 1312 1322 1324 1341 1355 1358 1400 1407 1414 1422 1423 1436 1439 1448 1460 1468 1698 2909 2917 2929 2931 2950 2968 2982 2988 2997 3006 3029 3031 3032 3043 3044 3050 3072 3092", "to_the_nearest_spectators_Å": ["H13–O(l) 2.31", "H31–O(l) 2.42", "H25–C(l) 2.60"], "structure_Å": "Rh1 0.00 0.00 1.90; C2 -0.31 -4.79 1.41; H3 -1.39 -4.76 1.60; H4 0.21 -5.53 2.03; H5 -0.61 -5.63 0.25; C6 0.28 -3.45 1.41; O7 -0.48 -2.41 1.15; C8 1.65 -3.29 1.89; H9 2.07 -4.18 2.37; C10 2.34 -2.08 2.21; C11 3.45 -2.14 3.22; H12 2.99 -2.00 4.21; H13 4.17 -1.34 3.06; H14 3.95 -3.12 3.22; O15 1.95 -0.85 1.89; C16 0.06 -0.58 3.96; H17 0.85 -1.34 4.05; C18 0.48 0.77 3.85; H19 1.56 0.95 3.80; C20 -0.37 1.94 4.32; H21 0.30 2.74 4.67; H22 -0.96 1.62 5.20; C23 -1.29 2.48 3.22; H24 -2.25 2.83 3.64; H25 -0.84 3.37 2.76; C26 -1.58 1.47 2.14; H27 -1.79 1.89 1.15; C28 -2.08 0.19 2.39; H29 -2.57 -0.34 1.56; C30 -2.44 -0.26 3.80; H31 -3.34 -0.88 3.76; H32 -2.69 0.62 4.40; C33 -1.29 -1.06 4.43; H34 -1.39 -2.12 4.15; H35 -1.34 -1.02 5.54; Rh(s) -0.55 0.46 -0.86; Rh(s) 1.86 -0.41 -0.14; Rh(s) 0.47 -4.81 -0.72; Rh(s) -0.02 -2.15 -0.88; Rh(s) 2.46 -3.05 -0.10; O(l) 4.73 0.16 1.40; O(l) -3.23 -2.89 2.42; C(l) 1.40 3.58 1.45"}}, "notes": ["In RPBE the reactant lies above the free molecule at this structure, so barriers and rates from that state mean little there."], "run_times": ["a search for a fragment's layers with the learned potential PET-MAD (192 atoms): 8,826 s on 16 vCPUs (AMD EPYC).", "anneals by molecular dynamics, and relaxations with a learned potential, and not DFT (146 atoms): 90 s on one shared H100.", "relaxations with a learned potential, and not DFT (146 atoms): 2 s on one shared H100.", "rev-vdW-DF2 relaxation of a slab in our DFT code, 4 runs (146 atoms): 480 to 1,630 s each on 16 vCPUs (AMD EPYC, Intel Xeon).", "rev-vdW-DF2 single point on a slab in our DFT code, with a search for lower electronic states, 4 runs (146 to 181 atoms): 110 to 1,717 s each on 16 vCPUs (AMD EPYC, Intel Xeon).", "a search for a fragment's poses with the learned potential PET-MAD (155 atoms): 2,779 s on 16 vCPUs (AMD EPYC).", "a search for a step's saddles with the learned potential PET-MAD, 3 runs (155 to 181 atoms): 894 to 2,950 s each on 16 vCPUs (AMD EPYC, Intel Xeon).", "a search for a fragment's poses among spectators with the learned potential PET-MAD (181 atoms): 2,994 s on 16 vCPUs (Intel Xeon).", "rev-vdW-DF2 search for a saddle and its ends in our DFT code, with the learned potential PET-MAD choosing the steps, 3 runs (181 atoms): 2,635 to 4,457 s each on 16 vCPUs (AMD EPYC, Intel Xeon).", "r²SCAN+rVV10 single point on a slab in our DFT code, with a search for lower electronic states, 2 runs (146 to 181 atoms): 307 to 542 s each on 16 vCPUs (AMD EPYC, Intel Xeon).", "optB88-vdW single point on a slab in our DFT code, with a search for lower electronic states, 2 runs (146 to 181 atoms): 121 to 131 s each on 16 vCPUs (AMD EPYC).", "RPBE single point on a slab in our DFT code, with a search for lower electronic states, 2 runs (146 to 181 atoms): 83 to 243 s each on 16 vCPUs (AMD EPYC, Intel Xeon).", "rev-vdW-DF2 force constants of an adsorbate by finite differences in our DFT code, 6 runs (181 atoms): 1,574 to 3,545 s each on 16 vCPUs (AMD EPYC, Intel Xeon)."]}